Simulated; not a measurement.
{"formula": "BaSrTi2O6", "space_group": "I4mm", "property": "point defect", "of": {"defect": "O vacancy", "site": ["O", "4b", 0, 0.5, 0.0125]}, "method": {"name": "r²SCAN supercell at one k-point, searched from several starting structures in PBEsol, corrected for its size, and set against HSE06's band edges, with the energies of the states that are stable or nearly so from a larger supercell of 130 atoms", "program": "VASP 6.6.1, with our DFT code for the band edges and the permittivity, and pydefect 0.10.1 for the correction", "known_error": "Seven anion vacancies' levels were 0.6 eV from measured ones on average; formation energies were 0.5 eV off for Schottky and Frenkel pairs, nearly all in halides, and a like calculation of neutral oxygen vacancies was 0.8 eV off; those tests had no larger supercell."}, "notes": ["An element's sites are numbered in the order in which the structure lists them. In such a compound of Ti, HSE06's gap may be too wide as well as too narrow, and the levels' depths err with it. The edges' error also passes into the formation energies of charged states, and of those with a shallow or localised carrier.", "The remaining notes are on the crystal's structure and ground state.", "The gap in r²SCAN is typically 20 to 30% too narrow, by our tests."], "caution": "Some of these results are doubtful; see the notes after them.", "structure": {"cell": {"a": 5.574, "c": 8.021}, "sites": [["Ba", "2a", 0, 0, 0], ["Sr", "2a", 0, 0, 0.4944], ["Ti", "4b", 0, 0.5, 0.2428], ["O", "4b", 0, 0.5, 0.0125], ["O", "8c", 0.2489, 0.2489, 0.2593]], "relaxed_in": "r²SCAN", "starting_structure": "an ordered model of a disordered alloy, made by putting other elements into a structure from the Materials Project or the Crystallography Open Database and relaxing it with the learned potential PET-OMat"}, "values": {"host_band_gap_eV": 3.34, "stable_charges": [2, 1, 0], "further_charges_may_be_stable": true, "transition_levels": [{"charges": "+2/+1", "above_valence_band_eV": 3.33, "below_conduction_band_eV": 0.0, "kind": "shallow donor"}, {"charges": "+1/0", "above_valence_band_eV": 3.34, "below_conduction_band_eV": 0.0, "kind": "shallow donor"}], "formation_energy_with_fermi_level_at_valence_band_top_eV": {"+2": -6.22, "+1": -2.89, "0": 0.45}, "formation_energy_with_fermi_level_in_mid_gap_eV": -2.89, "growth_for_these_energies": {"favours_the_defect": "most", "chemical_potentials_from_elements_at_0_K_eV": {"O": -5.39}, "in_equilibrium_with": ["the phases into which the crystal would decompose, in its place", "solid BaTiO₃ from the Materials Project", "solid Ti₂O from the Materials Project", "solid Sr₄Ti₃O₁₀ from the Materials Project"]}, "opposite_growth": {"chemical_potentials_from_elements_at_0_K_eV": {"O": -1.1}, "in_equilibrium_with": ["the phases into which the crystal would decompose, in its place", "O₂ gas at 1000 K and 1 bar"], "adds_to_formation_energy_eV": 4.29}}, "ground_state": {"method": "r²SCAN", "program": "our DFT code", "energy_above_hull_meV_per_atom": 10, "magnetic_order": "none"}, "notes_on_the_results": {"notes": ["By its imaginary polar vibration the perfect crystal would distort at 0 K, and these numbers are for the undistorted form.", "Charges from +2 to 0 were calculated, in a supercell of 60 atoms whose images lie 9.7 Å apart. There, at one mean-value k-point, away from Γ, VASP relaxed twelve defect structures with PBEsol, and then, with r²SCAN, the best at each charge that the defect held. A relaxation stops, often at its first step in the second functional, once it is predicted to gain under 4 meV more in the first or 8 meV in the second, and that gain is counted. One that runs out of steps may have up to 50 meV left. The size correction (after Kumagai and Oba) uses a static permittivity taken as 36 to over 200 by axis. In our DFT code's perturbation theory with r²SCAN a polar vibration is imaginary, at 93i cm⁻¹, so the crystal has no static permittivity of its own, and that vibration is taken as real and very soft. Each of two sites of O had its own search through the charges. The numbers here are for the site O1, on which the defect costs least in r²SCAN, to within 0.1 eV, in mid-gap.", "Aligned by the mean electrostatic potential, HSE06's valence-band top lies 0.70 eV below r²SCAN's, and its conduction-band bottom 0.41 eV above r²SCAN's, whose gap is 2.22 eV with the supercell's settings. Unless it is said below, a deep level stays put while those edges move, so its depth changes by that edge's shift.", "With r²SCAN, VASP also relaxed the states that are stable or nearly so in a larger supercell, of 130 atoms whose images lie 12.5 Å apart, and corrected them likewise. That changed their energies by −0.06 eV at +2. The results include those changes, while the structures and any other state's energy are the first cell's. Counting from the valence-band top, the first cell alone gave (+2/+1) shallow, under 0.01 eV from the conduction-band bottom by a hydrogen-like model; (+1/0) shallow, under 0.01 eV from the conduction-band bottom by a hydrogen-like model.", "The level (+2/+1) is shallow: no deeper state of its electron was found by a search that began in PBEsol, and a hydrogen-like model with a calculated band mass of 0.65 free-electron masses binds it by under 0.01 eV. The level (+1/0) is shallow: no deeper state of its electron was found by a search that began in PBEsol, and a hydrogen-like model with a calculated band mass of 0.65 free-electron masses binds it by under 0.01 eV.", "At a charge of +2, its 2 nearest Ti (at first 1.85 to 2.16 Å away) move about 0.25 Å outwards.", "These energies put the crystal 10 meV per atom above its competing phases of other formulas, which is within the functional's error, so it is taken as level with them, which narrows the chemical potentials' range or fixes them.", "No run was made at a negative charge, since the search stops where PBEsol shows no level of the defect's own for more electrons, so such a state isn't ruled out.", "The levels on the other site are only for information, and are from r²SCAN's energies in the first supercell, counted from HSE06's valence-band top. On O2 it costs 0.15 eV more in mid-gap, and has (+2/+1) shallow, under 0.01 eV from the conduction-band bottom by a hydrogen-like model; (+1/0) shallow, under 0.01 eV from the conduction-band bottom by a hydrogen-like model.", "O₂ is taken as no richer than at 1000 K and 1 bar, and all else is at 0 K. With the Fermi level less than 3.11 eV above the valence-band top its energy is below zero, so it would form until it had pushed the Fermi level back."]}, "run_times": {"this_property": ["Our DFT code, r²SCAN single point, 2 runs (10 atoms): 4 s (75 k-points) and 12 s (7×7×7 k-mesh) on 4 vCPUs (AMD EPYC).", "Our DFT code, HSE06 single point with band energies (10 atoms, 75 k-points, bands at 3 k-points): 33 s on 16 vCPUs (AMD EPYC).", "Our DFT code, r²SCAN single point with band energies (10 atoms, 6×6×6 k-mesh, bands at 4 k-points): 10 s on 4 vCPUs (AMD EPYC).", "Our DFT code, r²SCAN DFPT Γ-point phonons, permittivity and Born charges with their ground state (10 atoms, 5×5×5 k-mesh, 5×5×5 k-mesh for the density and further k-points of its own for the field's response): 17 s on 16 vCPUs (AMD EPYC).", "pydefect, finite-size charge corrections, 15 runs: 2 to 4 s each on 4 vCPUs, summing to 39 s.", "Its runs, timed or not, include those on the perfect crystal, and any on an element, but not those behind its hull of competing phases."]}}